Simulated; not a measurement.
{"formula": "TlNpSnCl6", "space_group": "P-31c", "property": "Mössbauer parameters", "of": {"nucleus": "237Np"}, "method": {"name": "r²SCAN", "program": "dft", "known_error": "In our tests its isomer shifts missed 6 measured ones by 6 mm/s on average, of a range of 92."}, "notes": ["The parameters are for atoms at rest. They are calculated with harder PAW data than usual. Velocities are for the γ ray of 59.54 keV. They are calculated without the U, on the structure and in the magnetic order that r²SCAN+U gave. The coupling is eQVzz, for the ground level's tabulated quadrupole moment Q of +3886 mb (Stone, IAEA, INDC(NDS)-0833, 2021).", "The isomer shift is against NpAl₂, from the density at the nucleus by a straight line that is fitted to the measured shifts of 6 sites. So few sites, of which only one is in a metal, make the known error itself unsure. The one of Np(VI) was missed by 16 mm/s when it was left out of the fit. We haven't compared this nucleus's calculated couplings with measured ones.", "Spin–orbit coupling is left out, which can move the gradients at and beside Tl, Np and Sn. In our tests it moved some heavy elements' by next to nothing, and Bi's in Bi₂Se₃ by over half.", "The gradients are those of the magnetic state, whose order, uneven filling of the orbitals or slight distortion can give a site a gradient or an asymmetry that the structure's symmetry forbids.", "The remaining notes are on the crystal's structure and ground state.", "The ground state's moments on neptunium are the spins alone, without the orbital moments that spin–orbit coupling brings. The real moments on neptunium, and their order, may be quite different, or they may vanish.", "With spin–orbit coupling a gap in r²SCAN+U is usually too narrow, so it needn't be nearer the real one than the gap without.", "r²SCAN+U can choose the wrong magnetic order, or give one to a crystal that really has none."], "caution": "The crystal's structure or ground state is in some doubt; see the notes after the results.", "values": {"sites": {"Np": {"isomer_shift_mm_per_s": 30, "quadrupole_coupling_mm_per_s": null}}}, "structure": {"cell": {"a": 7.424, "c": 13.048}, "sites": [["Tl", "2b", 0, 0, 0], ["Np", "2c", "1/3", "2/3", 0.25], ["Sn", "2d", "2/3", "1/3", 0.25], ["Cl", "12i", 0.0077, 0.368, 0.1348]], "relaxed_in": "r²SCAN+U (U = 1 eV on Np)", "starting_structure": "a calculated one from the Alexandria database"}, "ground_state": {"method": "r²SCAN+U", "program": "dft", "energy_above_hull_meV_per_atom": 69, "magnetic_order": "ferromagnetic", "kind_of_order_is_decided_in_this_method": false}, "notes_on_the_results": {"notes": ["At Np the calculation gives a quadrupole coupling eQVzz of +10.55 mm/s, from Vzz = +5.39 along c and η = 0, with Vzz in 10²¹ V/m².", "No quadrupole coupling is given as a value, since the f shell may be partly filled, and this calculation can't be relied on for which of its orbitals are filled.", "No hyperfine field is given, since at Np it usually comes mostly from the 5f electrons' orbital moment, which needs spin–orbit coupling.", "The remaining notes are on the crystal's structure and ground state.", "The magnetic order is undecided, since the lowest states are too close to rank with confidence. The spins lie 7.4 Å or more apart and hardly couple, so they would be paramagnetic at all but the lowest temperatures.", "The electrons with a U may settle in several states, and this is the lowest that a search found in this cell."]}, "run_times": {"this_property": ["r²SCAN single point (18 atoms, 18 k-points, spin-polarised): 76 s on 4 vCPUs (Intel Xeon).", "r²SCAN single point (18 atoms, 75 k-points, spin-polarised): 24 s on 16 vCPUs (Intel Xeon).", "r²SCAN single point with electric field gradients (18 atoms, 75 k-points, spin-polarised, 800 eV cutoff): 4.5 min on 16 vCPUs (Intel Xeon).", "Together these used 83 vCPU-minutes."]}}